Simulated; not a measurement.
{"formula": "TaVMoRu", "space_group": "P4mm", "property": "plasma frequency and Fermi velocity", "method": {"name": "r²SCAN", "program": "The DFT code and BoltzTraP2 26.3.1", "known_error": "In our tests on 28 metals, its plasma frequencies missed the measured ones by 13% in the median and were mostly too high, most of all in the magnets Fe and FeSn, at 1.7 and 2.6 times the measured."}, "notes": ["BoltzTraP2 interpolated the bands from 2023 irreducible k-points. The sums over the Fermi surface are at 300 K, without spin–orbit coupling. The plasma frequency is Drude's, unscreened. All electrons are taken to have one mean free path λ, which isn't calculated. Correlations that make electrons heavier are left out."], "values": {"plasma_frequency_eV": 4.06, "rms_fermi_velocity_1e5_m_per_s": 5.21, "resistivity_times_mean_free_path_1e-16_ohm_m2": 16.9, "lowest_plasma_frequency_eV": 3.9, "highest_plasma_frequency_eV": 4.14, "resistivity_times_mean_free_path_along_best_axis_1e-16_ohm_m2": 16.9, "resistivity_times_mean_free_path_along_worst_axis_1e-16_ohm_m2": 17.0}, "structure": {"cell": {"a": 3.109, "c": 6.228}, "sites": [["Ta", "1a", 0, 0, 0], ["V", "1a", 0, 0, 0.4959], ["Mo", "1b", 0.5, 0.5, 0.266], ["Ru", "1b", 0.5, 0.5, 0.7464]], "relaxed_in": "r²SCAN", "starting_structure": "a calculated one from the Alexandria database"}, "ground_state": {"method": "r²SCAN", "program": "dft", "energy_above_hull_meV_per_atom": 50, "magnetic_order": "none"}, "notes_on_the_results": {"notes": ["The plasma frequency is 4.14 eV in the ab plane and 3.90 along c, with a root mean square of 4.06. On their own k-mesh, these sums have 0.35 states per eV and atom at the Fermi level.", "The resistivity times λ is 16.9 × 10⁻¹⁶ Ω m² in the ab plane and 17.0 along c, with a harmonic mean of 16.9."]}, "run_times": {"this_property": ["r²SCAN single point with band energies, 6 runs (4 atoms, 810 k-points): from 11 s (bands at 126 k-points) to 18 s (bands at 726 k-points) on 4 vCPUs (AMD EPYC), summing to 84 s.", "r²SCAN single point with band energies (4 atoms, 810 k-points, bands at 2,023 k-points): 12 s on 16 vCPUs (AMD EPYC).", "BoltzTraP2, band interpolation and Boltzmann transport, 4 runs (4 atoms, 5 bands): from 7 s (312 irreducible k-points) to 37 s (2,023 irreducible k-points) on 4 vCPUs (AMD EPYC), summing to 65 s.", "Together these used 13 vCPU-minutes."]}}